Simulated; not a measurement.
{"material": "amorphous Zr₅₇Hf₃₃Nb₁₀ oxide", "nominal_atomic_percent": {"Hf": 10.82, "Nb": 3.28, "O": 67.21, "Zr": 18.69}, "how_its_cells_were_made": "The learned potential PET-MAD-S 1.6 cooled 6 melts of about 99 atoms (starting temperature 4200 to 4500 K) at 92 to 99 K/ps, with its pressure corrected to DFT's, to 45% of their starting temperature, and then to 300 K in a few ps. VASP, in r²SCAN+rVV10 without spin, then relaxed each glass's atoms and volume at 0 K. Springs kept the hot anions from pairing. So fast a quench leaves more disorder than a real glass has, and the composition may really crystallise or unmix.", "cell": "Number 3 of 6. One cell's values scatter about the glass's.", "atoms_in_the_cell": {"Hf": 10, "Nb": 4, "O": 66, "Zr": 18}, "structure": {"method": "A learned potential's quench, last relaxed in r²SCAN+rVV10 by our DFT code.", "cubic_cell_side_angstrom": 10.726, "positions_angstrom": {"Hf": [[4.09, 3.71, 5.12], [9.08, 9.43, 9.64], [2.2, 7.75, 2.6], [7.82, 6.68, 10.46], [3.94, 7.25, 5.81], [1.1, 2.07, 6.98], [9.58, 5.31, 7.9], [8.11, 3.06, 9.71], [0.74, 4.79, 5.02], [1.74, 9.75, 8.18]], "Nb": [[3.23, 0.1, 0.73], [10.36, 7.86, 4.91], [4.36, 7.39, 9.37], [1.99, 2.29, 2.77]], "O": [[0.99, 6.58, 3.96], [0.1, 1.12, 5.49], [3.25, 8.43, 4.31], [5.03, 7.58, 0.32], [10.18, 6.25, 5.98], [5.41, 8.72, 8.39], [8.61, 8.24, 5.95], [1.51, 6.27, 1.17], [9.54, 7.79, 0.27], [7.95, 9.62, 2.17], [4.21, 6.3, 7.67], [2.27, 5.81, 6.12], [4.88, 2.06, 4.22], [7.3, 6.46, 4.14], [0.16, 8.84, 8.99], [7.93, 9.79, 7.87], [3.34, 5.53, 9.83], [1.65, 2.94, 8.8], [6.14, 3.53, 6.04], [9.89, 0.9, 2.58], [7.23, 8.86, 10.36], [2.39, 0.55, 6.83], [7.23, 6.16, 1.45], [7.7, 0.85, 9.84], [3.12, 3.8, 3.12], [0.46, 4.16, 6.97], [9.38, 4.02, 4.82], [0.62, 5.9, 8.9], [7.34, 2.85, 0.99], [1.48, 0.88, 1.38], [5.83, 8.15, 2.88], [6.27, 6.36, 9.05], [7.57, 1.91, 3.48], [2.62, 8.24, 9.5], [4.79, 10.47, 10.36], [8.78, 7.29, 8.55], [5.64, 0.9, 7.26], [8.92, 3.42, 7.94], [2.18, 0.27, 9.77], [6.49, 10.19, 4.82], [9.33, 9.9, 4.43], [0.47, 3.16, 3.45], [6.19, 0.6, 1.64], [5.0, 4.37, 1.3], [3.85, 1.7, 1.52], [6.19, 3.35, 9.17], [8.76, 5.02, 9.88], [3.63, 9.4, 1.81], [9.41, 7.74, 3.31], [5.87, 7.82, 5.84], [1.07, 8.78, 1.22], [1.74, 3.3, 0.89], [3.91, 3.8, 7.23], [6.28, 4.17, 3.48], [9.71, 2.34, 0.05], [8.36, 1.36, 5.95], [2.12, 3.15, 5.45], [10.7, 0.58, 8.08], [9.76, 10.49, 0.41], [2.95, 8.8, 6.82], [0.49, 9.22, 6.25], [4.61, 5.62, 4.78], [0.9, 9.13, 3.72], [2.42, 0.83, 3.84], [3.69, 6.41, 2.35], [7.51, 5.62, 6.92]], "Zr": [[6.37, 1.28, 5.4], [8.23, 1.04, 1.33], [5.72, 4.6, 7.83], [2.32, 4.94, 7.99], [7.52, 4.75, 5.0], [7.11, 7.73, 7.41], [9.41, 10.44, 6.42], [3.07, 4.87, 1.07], [2.19, 10.0, 5.14], [6.16, 10.67, 8.82], [9.47, 2.0, 4.22], [5.98, 9.32, 1.29], [10.1, 9.54, 2.26], [7.43, 8.59, 4.12], [5.72, 2.62, 2.22], [0.84, 1.91, 10.37], [0.74, 7.36, 10.39], [5.71, 6.0, 2.68]]}}, "density": {"method": "The volume that VASP's r²SCAN+rVV10 gave after the learned potential's quench.", "known_error": "It was 4% from the measured density (root mean square) in 45 oxide glasses and dense films.", "g_per_cm3": 6.53}, "thermal_conductivity": {"method": "Calculated by the harmonic theory of Allen and Feldman, in r²SCAN+rVV10 without spin, by our plane-wave PAW DFT code. That relaxed the cell's atoms again at its volume, to 0.003 eV/Å, and found its force constants by perturbation theory, at 500 eV and Γ. They were interpolated to 4×4×4 wavevectors, with the long-ranged forces of the Born charges. A mode's diffusivity sums its couplings to the others by the heat flux, and we gave that sum's delta function a Gaussian's standard deviation of 1.2 meV, which is four spacings of the lower half of the modes. The modes have Bose–Einstein statistics, and the structure is frozen at every temperature. Anharmonicity, the long free paths of sound waves, any electrons' heat and a film's interfaces are left out.", "known_error": "It usually reads low, and it failed its check on films. For about 55 bulk oxide glasses at room temperature, it gave a median 0.8 of the measured value, and 0.65 to 1.1 for eight in ten. About a quarter of those were measured as diffusivities, which we multiplied by our own heat capacities. For 19 oxide and nitride films the median was 0.8 too, but that range was 0.5 to 1.6, and it predicted the changes between one laboratory's films no better than assuming none. In–Zn and In–Ga–Zn oxides read 0.45 to 0.75, and no oxide of Hf or Zr could be checked. Other temperatures are nearly unchecked, and the cold values can be much lower still, as Si₃N₄'s was at 100 K.", "at_300_k_w_per_m_k": 0.902, "along_x_y_and_z_at_300_k_w_per_m_k": [0.854, 0.913, 0.938], "by_temperature_w_per_m_k": {"100 K": 0.421, "150 K": 0.601, "200 K": 0.735, "250 K": 0.832, "300 K": 0.902, "400 K": 0.988, "500 K": 1.04, "600 K": 1.07}}, "dielectric_response": {"method": "Perturbation theory in r²SCAN+rVV10 by our DFT code, on a shifted 2×2×2 mesh, with the ions' part from the harmonic modes at Γ. One soft mode can dominate that part in a cell.", "known_error": "These weren't themselves checked against measurements. In 356 oxide cells both constants were a median 2% above those of a method in VASP, whose static constant erred by about 25% against measured oxides. That one was 1.6 to 1.8 times too high for five of nine films with much La or Zr, and only 0.4 to 0.6 of the four highest measured constants, those of Nb₂O₅, SrTa₂O₆, LaLuO₃ and a bismuth borate.", "electronic_dielectric_constant": 4.59, "static_dielectric_constant": 22.7, "mean_born_charges_e": {"Hf": 5.15, "Nb": 5.74, "O": -2.53, "Zr": 5.13}}, "run_times": ["r²SCAN+rVV10 relaxation, perturbation theory with a field and Allen–Feldman sums in our DFT code (98 atoms): 657 s on 16 vCPUs (AMD EPYC)."]}